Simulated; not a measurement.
{"formula": "Ca3Ni8Pd", "space_group": "R-3m", "property": "orbital make-up of the electronic states", "method": {"name": "r²SCAN, with Löwdin's projections of the states", "program": "our DFT code", "known_error": "In our tests on 61 crystals, our DFT code and VASP agreed within 0.05 eV on a centre and 1 point on a share nine times in ten, but another choice of orbitals often changes a share by 10 to 60% of itself, and typically moves a centre by 0.1 eV, or by 0.3 for an early metal's d and 0.7 for a metal's p."}, "notes": ["Our DFT code projects the states on free atoms' orbitals, made orthogonal by Löwdin's method, and our own script averages over energy, so counts and shares are approximate.", "A shell's centre is the mean energy of the middle 80% of its filled states, over all its element's atoms, and its marks are the means around their 10% and 90% points. Its count includes its share of the bonds, so a formally empty shell has one too.", "Energies are from the Fermi level, and states are counted down to −12 eV. A shell may have gaps between its marks, so its centre is a mean and needn't be a level. Weight in a distant band can pull a mark far out, and the centre too.", "Densities of states are of both spins, and are converged to about 5%, except beside narrow peaks and in dips. Those at the Fermi level are averaged over about 0.1 eV, so beside a steep edge they take in its tail.", "The rest of the states lies in shells that aren't named, such as most elements' outer s, or in no orbital, as between the atoms. Most metals' empty p shells aren't projected on, so their neighbours' counts and shares take in part of that weight.", "The empty d shell of Ca is projected on for the shares, and not for the counts.", "The d shell of Ca is wide enough to take in part of the neighbours' states, so its weight at the Fermi level can be too high.", "The remaining notes are on the crystal's structure and ground state.", "r²SCAN can give a metal moments that are too large, or that the real one lacks, and can choose the wrong order."], "caution": "The crystal's structure or ground state is in some doubt; see the notes after the results.", "values": {"filled_shells": {"Ni 3d": {"electrons_per_atom": 8.9, "centre_eV": -1.8, "lower_mark_eV": -3.3, "upper_mark_eV": -0.6}, "Pd 4d": {"electrons_per_atom": 9.5, "centre_eV": -3.37, "lower_mark_eV": -4.2, "upper_mark_eV": -1.6}}, "states_at_the_fermi_level_per_eV_per_atom": 0.61, "mean_states_per_eV_per_atom_in_ranges_from_the_fermi_level": {"−1.5 to 0 eV": 1.9, "−0.3 to 0 eV": 0.82, "0 to 0.3 eV": 0.61, "0 to 1.5 eV": 0.51}, "shares_at_the_fermi_level_percent": {"Ni 3d": 75, "Ca 3d": 6, "Pd 4d": 2, "the rest": 17}, "states_at_the_fermi_level_per_eV_per_atom_of_its_element": {"Ca 3d": 0.16, "Ni 3d": 0.68, "Pd 4d": 0.18}}, "structure": {"cell": {"a": 4.956, "c": 24.833}, "sites": [["Ca", "3a", 0, 0, 0], ["Ca", "6c", 0, 0, 0.138], ["Ni", "6c", 0, 0, 0.3327], ["Ni", "18h", 0.1662, 0.8338, 0.256], ["Pd", "3b", 0, 0, 0.5]], "relaxed_in": "r²SCAN", "starting_structure": "a calculated one from the Open Quantum Materials Database"}, "ground_state": {"method": "r²SCAN", "program": "our DFT code", "energy_above_hull_meV_per_atom": 0, "magnetic_order": "ferromagnetic", "kind_of_order_is_decided_in_this_method": false}, "notes_on_the_results": {"notes": ["Within 1.5 eV of the Fermi level the density of states, per eV and atom and averaged over about 0.1 eV, is highest (2.77) at −1.15 eV. Within 1.5 eV of the Fermi level it is lowest (0.35) at +0.90 eV.", "The remaining notes are on the crystal's structure and ground state.", "The magnetic order is undecided, since the lowest states are too close to rank with confidence."]}, "run_times": {"this_property": ["Our DFT code, r²SCAN single point with density of states, 2 runs (12 atoms, 9×9×9 k-mesh, 16×16×16 k-mesh for the density of states, spin-polarised): 99 s to 1.7 min each on 16 vCPUs (AMD EPYC).", "Of these, the runs added for the analysis of the shells (methods run: r²SCAN) used 27 vCPU-minutes.", "Of these, the runs added for the analysis of the Fermi level (methods run: r²SCAN) used 26 vCPU-minutes.", "A calculation may also rest on runs that weren't added for it."]}}